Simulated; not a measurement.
{"material": "amorphous La₀.₉Mg₀.₁O₁.₄₅ on GaN", "family": "amorphous insulators on GaN and silicon carbide", "design": {"channel": "GaN", "host": "La", "guest": "Mg", "share": 0.1, "nitrogen": 0}, "what": "one periodic stack of amorphous La₀.₉Mg₀.₁O₁.₄₅ and GaN(0001), with two interfaces", "formula": "Ga120La36Mg4H18N120O67", "method": "Quenched from the melt with the learned potential PET-MAD, and partly relaxed in r²SCAN with the channel's inner planes held. The barriers use this stack's line-up, HSE06 edges for the channel, and dielectric-dependent PBE0 edges for the vibrating glass. The channel is two mirrored halves, whose backs are capped with hydrogen and face each other across a gap.", "check_against_measurements": {"summary": "Barriers for holes were compared with 18 photoemission values from three groups, mostly of simple oxides on GaN. A change of insulator within one group's values was 0.63 eV off, against 1.03 eV for predicting no change, but among the metal oxides alone it was hardly better than predicting no change. Barriers for electrons failed the same check (1.6 eV off, no better than no change), and oxynitrides, the interface's own dipole and the other properties are unchecked.", "properties": {"barrier for holes": {"bar": "missed, with an error in a change of 0.63 eV, where 0.5 was allowed and predicting no change gives 1.03", "least_change_taken_as_resolved": "0.65 eV"}}, "failed": {"barrier for electrons": "an error in a change of 1.63 eV, against a bar of 0.50 and 1.60 for predicting no change"}}, "known_limit": "Against 12 measured cases on GaN and SiC, ten of this method's conduction edges were within about 0.8 eV, as often high as low. MgO's was about 3 eV too low, and that of an oxide of Al and Ti 1.5 eV too high. So a change in the barrier for electrons between insulators was no better than predicting none.", "caveats": ["By our own rule, a cell is partly crystallised if its cations' strongest Bragg peak is over half a perfect crystal's. Glassy ones have 0.15 to 0.4 of it, and some lie between.", "The hybrid's gaps of these glasses can miss those of real films by about 2 eV either way. Silica's is 9.9 eV against a measured 8.9 (Afanas'ev and Stesmans, 2000), and MgO's barriers on GaN are 2.3 eV for holes and 0.1 for electrons, against a measured 1.2 and 2.8 (Supardan and colleagues, 2019)."], "against_photoemission": "This very pair wasn't compared. In the check's La₂O₃ on GaN, the barrier for holes is 0.97 eV below one group's measured value. This design may miss by another amount.", "quench_ps": 13.8, "partly_crystallised": false, "strongest_bragg_peak_of_the_cations": 0.342, "barriers_ev": {"electrons": 1.637, "holes": 0.37}, "r2scan_gap_at_one_k_point_ev": 2.028, "largest_force_left_ev_angstrom": 0.205, "structure_from_learned_potential": {"lattice_angstrom": [[9.567, 5.524, 0.0], [-9.567, 5.524, 0.0], [0.0, 0.0, 48.685]], "sites_fractional": [["Ga", 0.9969, 0.498, 0.5769], ["Ga", 0.168, 0.8368, 0.5787], ["Ga", 0.9964, 0.9935, 0.5665], ["Ga", 0.1608, 0.3288, 0.575], ["Ga", 0.3274, 0.6663, 0.5759], ["Ga", 0.3336, 0.168, 0.567], ["Ga", 0.4978, 0.5047, 0.5778], ["Ga", 0.6671, 0.8303, 0.5762], ["Ga", 0.5037, 0.0003, 0.5765], ["Ga", 0.6533, 0.3266, 0.5773], ["Ga", 0.8312, 0.6621, 0.5803], ["Ga", 0.8318, 0.167, 0.5751], ["N", 0.1617, 0.6691, 0.5636], ["N", 0.3345, 0.0005, 0.563], ["N", 0.1636, 0.1626, 0.5609], ["N", 0.3285, 0.4983, 0.5633], ["N", 0.4993, 0.8314, 0.563], ["N", 0.496, 0.3387, 0.5622], ["N", 0.6685, 0.6646, 0.5636], ["N", 0.8319, 0.9988, 0.562], ["N", 0.6648, 0.1667, 0.5626], ["N", 0.8258, 0.4947, 0.5647], ["N", 0.9983, 0.8271, 0.5634], ["N", 0.9984, 0.3334, 0.5622], ["Ga", 0.1659, 0.6663, 0.5234], ["Ga", 0.3335, 0.997, 0.5222], ["Ga", 0.1665, 0.1683, 0.5202], ["Ga", 0.3338, 0.5006, 0.5232], ["Ga", 0.4998, 0.8327, 0.5231], ["Ga", 0.5031, 0.3373, 0.5219], ["Ga", 0.6677, 0.6664, 0.5236], ["Ga", 0.8301, 0.9997, 0.5215], ["Ga", 0.6661, 0.167, 0.5229], ["Ga", 0.8324, 0.4994, 0.5241], ["Ga", 0.9995, 0.8283, 0.5224], ["Ga", 0.9996, 0.3341, 0.5226], ["N", 0.0, 0.5, 0.5098], ["N", 0.1667, 0.8333, 0.5098], ["N", 0.0, 0.0, 0.5098], ["N", 0.1667, 0.3333, 0.5098], ["N", 0.3333, 0.6667, 0.5098], ["N", 0.3333, 0.1667, 0.5098], ["N", 0.5, 0.5, 0.5098], ["N", 0.6667, 0.8333, 0.5098], ["N", 0.5, 0.0, 0.5098], ["N", 0.6667, 0.3333, 0.5098], ["N", 0.8333, 0.6667, 0.5098], ["N", 0.8333, 0.1667, 0.5098], ["Ga", 0.0, 0.5, 0.4696], ["Ga", 0.1667, 0.8333, 0.4696], ["Ga", 0.0, 0.0, 0.4696], ["Ga", 0.1667, 0.3333, 0.4696], ["Ga", 0.3333, 0.6667, 0.4696], ["Ga", 0.3333, 0.1667, 0.4696], ["Ga", 0.5, 0.5, 0.4696], ["Ga", 0.6667, 0.8333, 0.4696], ["Ga", 0.5, 0.0, 0.4696], ["Ga", 0.6667, 0.3333, 0.4696], ["Ga", 0.8333, 0.6667, 0.4696], ["Ga", 0.8333, 0.1667, 0.4696], ["N", 0.1667, 0.6667, 0.4565], ["N", 0.3333, 1.0, 0.4565], ["N", 0.1667, 0.1667, 0.4565], ["N", 0.3333, 0.5, 0.4565], ["N", 0.5, 0.8333, 0.4565], ["N", 0.5, 0.3333, 0.4565], ["N", 0.6667, 0.6667, 0.4565], ["N", 0.8333, 1.0, 0.4565], ["N", 0.6667, 0.1667, 0.4565], ["N", 0.8333, 0.5, 0.4565], ["N", 0.0, 0.8333, 0.4565], ["N", 1.0, 0.3333, 0.4565], ["Ga", 0.1667, 0.6667, 0.4163], ["Ga", 0.3333, 1.0, 0.4163], ["Ga", 0.1667, 0.1667, 0.4163], ["Ga", 0.3333, 0.5, 0.4163], ["Ga", 0.5, 0.8333, 0.4163], ["Ga", 0.5, 0.3333, 0.4163], ["Ga", 0.6667, 0.6667, 0.4163], ["Ga", 0.8333, 1.0, 0.4163], ["Ga", 0.6667, 0.1667, 0.4163], ["Ga", 0.8333, 0.5, 0.4163], ["Ga", 0.0, 0.8333, 0.4163], ["Ga", 1.0, 0.3333, 0.4163], ["N", 0.0, 0.5, 0.4031], ["N", 0.1667, 0.8333, 0.4031], ["N", 0.0, 0.0, 0.4031], ["N", 0.1667, 0.3333, 0.4031], ["N", 0.3333, 0.6667, 0.4031], ["N", 0.3333, 0.1667, 0.4031], ["N", 0.5, 0.5, 0.4031], ["N", 0.6667, 0.8333, 0.4031], ["N", 0.5, 0.0, 0.4031], ["N", 0.6667, 0.3333, 0.4031], ["N", 0.8333, 0.6667, 0.4031], ["N", 0.8333, 0.1667, 0.4031], ["Ga", 0.0, 0.5, 0.3629], ["Ga", 0.1667, 0.8333, 0.3629], ["Ga", 0.0, 0.0, 0.3629], ["Ga", 0.1667, 0.3333, 0.3629], ["Ga", 0.3333, 0.6667, 0.3629], ["Ga", 0.3333, 0.1667, 0.3629], ["Ga", 0.5, 0.5, 0.3629], ["Ga", 0.6667, 0.8333, 0.3629], ["Ga", 0.5, 0.0, 0.3629], ["Ga", 0.6667, 0.3333, 0.3629], ["Ga", 0.8333, 0.6667, 0.3629], ["Ga", 0.8333, 0.1667, 0.3629], ["N", 0.1667, 0.6667, 0.3498], ["N", 0.3333, 1.0, 0.3498], ["N", 0.1667, 0.1667, 0.3498], ["N", 0.3333, 0.5, 0.3498], ["N", 0.5, 0.8333, 0.3498], ["N", 0.5, 0.3333, 0.3498], ["N", 0.6667, 0.6667, 0.3498], ["N", 0.8333, 1.0, 0.3498], ["N", 0.6667, 0.1667, 0.3498], ["N", 0.8333, 0.5, 0.3498], ["N", 0.0, 0.8333, 0.3498], ["N", 1.0, 0.3333, 0.3498], ["H", 0.3333, 1.0, 0.3288], ["H", 0.1667, 0.1667, 0.3288], ["H", 0.3333, 0.5, 0.3288], ["H", 0.5, 0.8333, 0.3288], ["H", 0.6667, 0.6667, 0.3288], ["H", 0.6667, 0.1667, 0.3288], ["H", 0.8333, 0.5, 0.3288], ["H", 0.0, 0.8333, 0.3288], ["H", 1.0, 0.3333, 0.3288], ["Ga", 0.0024, 0.4973, 0.9998], ["Ga", 0.1641, 0.8338, 0.9989], ["Ga", 0.9995, 0.9967, 0.0004], ["Ga", 0.1718, 0.3338, 0.9974], ["Ga", 0.3329, 0.6694, 0.9987], ["Ga", 0.3394, 0.1626, 0.9954], ["Ga", 0.4976, 0.5021, 0.9998], ["Ga", 0.6655, 0.8296, 0.0104], ["Ga", 0.5139, 0.0013, 0.0019], ["Ga", 0.6703, 0.3355, 0.0096], ["Ga", 0.8323, 0.6621, 0.9967], ["Ga", 0.8392, 0.1743, 0.9999], ["N", 0.1665, 0.6684, 0.0126], ["N", 0.3399, 0.9986, 0.0116], ["N", 0.1725, 0.1646, 0.011], ["N", 0.3327, 0.5024, 0.0128], ["N", 0.4988, 0.8298, 0.0154], ["N", 0.4994, 0.3323, 0.0124], ["N", 0.669, 0.6634, 0.0136], ["N", 0.8327, 0.0016, 0.0136], ["N", 0.6733, 0.1701, 0.0151], ["N", 0.8376, 0.5022, 0.0142], ["N", 0.9958, 0.8282, 0.0128], ["N", 0.0069, 0.3334, 0.0135], ["Ga", 0.1669, 0.6674, 0.0527], ["Ga", 0.3331, 1.0, 0.0524], ["Ga", 0.1683, 0.1675, 0.052], ["Ga", 0.3321, 0.5003, 0.0528], ["Ga", 0.4967, 0.832, 0.0552], ["Ga", 0.4965, 0.3323, 0.0537], ["Ga", 0.6675, 0.6631, 0.0543], ["Ga", 0.8363, 0.003, 0.0544], ["Ga", 0.6677, 0.1652, 0.0551], ["Ga", 0.8372, 0.5033, 0.0543], ["Ga", 0.9996, 0.8322, 0.0528], ["Ga", 0.0021, 0.3342, 0.0531], ["N", 0.0, 0.5, 0.0665], ["N", 0.1667, 0.8333, 0.0665], ["N", 0.0, 0.0, 0.0665], ["N", 0.1667, 0.3333, 0.0665], ["N", 0.3333, 0.6667, 0.0665], ["N", 0.3333, 0.1667, 0.0665], ["N", 0.5, 0.5, 0.0665], ["N", 0.6667, 0.8333, 0.0665], ["N", 0.5, 0.0, 0.0665], ["N", 0.6667, 0.3333, 0.0665], ["N", 0.8333, 0.6667, 0.0665], ["N", 0.8333, 0.1667, 0.0665], ["Ga", 0.0, 0.5, 0.1067], ["Ga", 0.1667, 0.8333, 0.1067], ["Ga", 0.0, 0.0, 0.1067], ["Ga", 0.1667, 0.3333, 0.1067], ["Ga", 0.3333, 0.6667, 0.1067], ["Ga", 0.3333, 0.1667, 0.1067], ["Ga", 0.5, 0.5, 0.1067], ["Ga", 0.6667, 0.8333, 0.1067], ["Ga", 0.5, 0.0, 0.1067], ["Ga", 0.6667, 0.3333, 0.1067], ["Ga", 0.8333, 0.6667, 0.1067], ["Ga", 0.8333, 0.1667, 0.1067], ["N", 0.1667, 0.6667, 0.1198], ["N", 0.3333, 1.0, 0.1198], ["N", 0.1667, 0.1667, 0.1198], ["N", 0.3333, 0.5, 0.1198], ["N", 0.5, 0.8333, 0.1198], ["N", 0.5, 0.3333, 0.1198], ["N", 0.6667, 0.6667, 0.1198], ["N", 0.8333, 1.0, 0.1198], ["N", 0.6667, 0.1667, 0.1198], ["N", 0.8333, 0.5, 0.1198], ["N", 0.0, 0.8333, 0.1198], ["N", 1.0, 0.3333, 0.1198], ["Ga", 0.1667, 0.6667, 0.16], ["Ga", 0.3333, 1.0, 0.16], ["Ga", 0.1667, 0.1667, 0.16], ["Ga", 0.3333, 0.5, 0.16], ["Ga", 0.5, 0.8333, 0.16], ["Ga", 0.5, 0.3333, 0.16], ["Ga", 0.6667, 0.6667, 0.16], ["Ga", 0.8333, 1.0, 0.16], ["Ga", 0.6667, 0.1667, 0.16], ["Ga", 0.8333, 0.5, 0.16], ["Ga", 0.0, 0.8333, 0.16], ["Ga", 1.0, 0.3333, 0.16], ["N", 0.0, 0.5, 0.1732], ["N", 0.1667, 0.8333, 0.1732], ["N", 0.0, 0.0, 0.1732], ["N", 0.1667, 0.3333, 0.1732], ["N", 0.3333, 0.6667, 0.1732], ["N", 0.3333, 0.1667, 0.1732], ["N", 0.5, 0.5, 0.1732], ["N", 0.6667, 0.8333, 0.1732], ["N", 0.5, 0.0, 0.1732], ["N", 0.6667, 0.3333, 0.1732], ["N", 0.8333, 0.6667, 0.1732], ["N", 0.8333, 0.1667, 0.1732], ["Ga", 0.0, 0.5, 0.2134], ["Ga", 0.1667, 0.8333, 0.2134], ["Ga", 0.0, 0.0, 0.2134], ["Ga", 0.1667, 0.3333, 0.2134], ["Ga", 0.3333, 0.6667, 0.2134], ["Ga", 0.3333, 0.1667, 0.2134], ["Ga", 0.5, 0.5, 0.2134], ["Ga", 0.6667, 0.8333, 0.2134], ["Ga", 0.5, 0.0, 0.2134], ["Ga", 0.6667, 0.3333, 0.2134], ["Ga", 0.8333, 0.6667, 0.2134], ["Ga", 0.8333, 0.1667, 0.2134], ["N", 0.1667, 0.6667, 0.2265], ["N", 0.3333, 1.0, 0.2265], ["N", 0.1667, 0.1667, 0.2265], ["N", 0.3333, 0.5, 0.2265], ["N", 0.5, 0.8333, 0.2265], ["N", 0.5, 0.3333, 0.2265], ["N", 0.6667, 0.6667, 0.2265], ["N", 0.8333, 1.0, 0.2265], ["N", 0.6667, 0.1667, 0.2265], ["N", 0.8333, 0.5, 0.2265], ["N", 0.0, 0.8333, 0.2265], ["N", 1.0, 0.3333, 0.2265], ["H", 0.3333, 1.0, 0.2475], ["H", 0.1667, 0.1667, 0.2475], ["H", 0.3333, 0.5, 0.2475], ["H", 0.5, 0.8333, 0.2475], ["H", 0.6667, 0.6667, 0.2475], ["H", 0.6667, 0.1667, 0.2475], ["H", 0.8333, 0.5, 0.2475], ["H", 0.0, 0.8333, 0.2475], ["H", 1.0, 0.3333, 0.2475], ["Mg", 0.4981, 0.8266, 0.6258], ["O", 0.6118, 0.7913, 0.9127], ["O", 0.8317, 0.737, 0.7904], ["La", 0.7342, 0.4237, 0.7143], ["O", 0.5383, 0.4961, 0.9101], ["O", 0.673, 0.8349, 0.6135], ["O", 0.8367, 0.1584, 0.612], ["O", 0.9889, 0.4838, 0.963], ["O", 0.2582, 0.7531, 0.7401], ["O", 0.6634, 0.4664, 0.7596], ["La", 0.3861, 0.6728, 0.7013], ["La", 0.0039, 0.3741, 0.7007], ["O", 0.5141, 0.1035, 0.7686], ["O", 0.1313, 0.5731, 0.791], ["La", 0.5239, 0.8235, 0.8722], ["O", 0.9929, 0.8382, 0.9085], ["La", 0.0156, 0.1528, 0.8687], ["La", 0.7945, 0.3149, 0.6364], ["O", 0.1913, 0.1438, 0.6619], ["O", 0.9922, 0.489, 0.6145], ["O", 0.4936, 0.9883, 0.6137], ["O", 0.3208, 0.6704, 0.6136], ["La", 0.9916, 0.3652, 0.815], ["O", 0.4823, 0.5558, 0.797], ["La", 0.3738, 0.0771, 0.6375], ["La", 0.6001, 0.1031, 0.8154], ["O", 0.5268, 0.7847, 0.663], ["O", 0.9629, 0.976, 0.9636], ["O", 0.5909, 0.89, 0.7884], ["La", 0.014, 0.6523, 0.9322], ["O", 0.1834, 0.0463, 0.7299], ["O", 0.4044, 0.9155, 0.8976], ["La", 0.4117, 0.3675, 0.8733], ["O", 0.2427, 0.2221, 0.7852], ["O", 0.4637, 0.6215, 0.7403], ["La", 0.3031, 0.282, 0.6982], ["O", 0.4305, 0.4977, 0.677], ["O", 0.8448, 0.9508, 0.7359], ["La", 0.7872, 0.9053, 0.8163], ["O", 0.8455, 0.6718, 0.6177], ["La", 0.3749, 0.559, 0.9304], ["O", 0.2416, 0.1102, 0.8699], ["La", 0.3828, 0.6833, 0.7782], ["O", 0.1958, 0.3187, 0.8977], ["La", 0.3809, 0.9248, 0.9427], ["Mg", 0.329, 0.3828, 0.8109], ["La", 0.0131, 0.3287, 0.9324], ["O", 0.7675, 0.3533, 0.821], ["O", 0.9234, 0.0819, 0.9129], ["La", 0.996, 0.8999, 0.6996], ["O", 0.762, 0.2106, 0.7131], ["O", 0.505, 0.0739, 0.6716], ["La", 0.6051, 0.3938, 0.9411], ["O", 0.806, 0.4917, 0.9097], ["O", 0.3519, 0.7086, 0.9619], ["La", 0.9775, 0.0884, 0.636], ["O", 0.574, 0.9995, 0.9666], ["O", 0.8424, 0.9003, 0.667], ["O", 0.1542, 0.2825, 0.611], ["O", 0.182, 0.5556, 0.672], ["La", 0.2354, 0.0673, 0.8246], ["La", 0.7547, 0.6903, 0.8928], ["La", 0.7018, 0.7011, 0.7509], ["O", 0.7031, 0.7733, 0.8536], ["Mg", 0.1808, 0.4733, 0.8764], ["O", 0.1517, 0.5527, 0.9116], ["O", 0.8509, 0.6829, 0.7191], ["O", 0.4808, 0.255, 0.717], ["O", 0.3843, 0.5903, 0.8745], ["La", 0.046, 0.666, 0.7596], ["O", 0.3692, 0.1566, 0.9578], ["La", 0.6827, 0.0126, 0.6797], ["O", 0.5276, 0.238, 0.8925], ["La", 0.0494, 0.1317, 0.7584], ["O", 0.0156, 0.0314, 0.8279], ["O", 0.182, 0.866, 0.6807], ["La", 0.7518, 0.3476, 0.8734], ["O", 0.8843, 0.1703, 0.7841], ["La", 0.0772, 0.6758, 0.6469], ["O", 0.8052, 0.6146, 0.9606], ["O", 0.7262, 0.05, 0.8448], ["La", 0.6755, 0.5194, 0.8142], ["La", 0.454, 0.2693, 0.7643], ["O", 0.538, 0.9127, 0.7167], ["O", 0.5956, 0.2836, 0.6134], ["La", 0.1229, 0.0449, 0.9309], ["La", 0.6963, 0.0616, 0.7511], ["O", 0.1853, 0.3431, 0.9598], ["O", 0.1575, 0.8539, 0.961], ["O", 0.4461, 0.2996, 0.823], ["O", 0.4997, 0.5037, 0.9629], ["Mg", 0.3901, 0.0564, 0.8775], ["O", 0.9119, 0.2081, 0.665], ["O", 0.4001, 0.998, 0.839], ["O", 0.1865, 0.356, 0.8367], ["O", 0.1813, 0.8751, 0.6155], ["La", 0.2881, 0.4757, 0.6378], ["La", 0.7553, 0.9551, 0.9457], ["O", 0.6838, 0.5065, 0.8597], ["O", 0.1358, 0.2975, 0.7244], ["O", 0.9746, 0.3527, 0.8654], ["O", 0.8746, 0.4792, 0.6722], ["La", 0.6732, 0.6755, 0.6452], ["La", 0.3617, 0.9838, 0.7139], ["O", 0.8464, 0.1772, 0.9628], ["O", 0.4944, 0.5175, 0.6151], ["O", 0.9448, 0.4795, 0.7356]]}, "structure_after_r2scan": {"lattice_angstrom": [[9.567, 5.524, 0.0], [-9.567, 5.524, 0.0], [0.0, 0.0, 48.685]], "sites_fractional": [["Ga", 0.9996, 0.4971, 0.5778], ["Ga", 0.1654, 0.8342, 0.5776], ["Ga", 0.9983, 0.995, 0.5666], ["Ga", 0.1604, 0.3267, 0.5751], ["Ga", 0.3328, 0.6731, 0.5763], ["Ga", 0.3366, 0.1698, 0.5682], ["Ga", 0.4969, 0.5048, 0.5777], ["Ga", 0.6685, 0.8323, 0.5767], ["Ga", 0.5047, 0.0047, 0.5773], ["Ga", 0.6607, 0.3335, 0.5777], ["Ga", 0.8309, 0.6623, 0.5801], ["Ga", 0.8311, 0.1699, 0.5762], ["N", 0.1641, 0.6688, 0.5634], ["N", 0.3341, 0.0006, 0.5631], ["N", 0.1664, 0.1634, 0.5607], ["N", 0.3273, 0.4998, 0.5636], ["N", 0.5032, 0.8369, 0.5631], ["N", 0.4984, 0.3401, 0.5623], ["N", 0.6682, 0.666, 0.5636], ["N", 0.8338, 0.0016, 0.5625], ["N", 0.6655, 0.1699, 0.5626], ["N", 0.8317, 0.4984, 0.5645], ["N", 0.9967, 0.8274, 0.5628], ["N", 0.9986, 0.3322, 0.5623], ["Ga", 0.166, 0.6659, 0.5236], ["Ga", 0.3338, 0.9976, 0.5226], ["Ga", 0.1672, 0.1685, 0.5205], ["Ga", 0.3333, 0.501, 0.5236], ["Ga", 0.5003, 0.8336, 0.5234], ["Ga", 0.5031, 0.3373, 0.5223], ["Ga", 0.6676, 0.6666, 0.5239], ["Ga", 0.8301, 0.0002, 0.5221], ["Ga", 0.6662, 0.1674, 0.5233], ["Ga", 0.8334, 0.4998, 0.5244], ["Ga", 0.999, 0.8284, 0.5225], ["Ga", 0.9993, 0.3339, 0.523], ["N", 0.0, 0.5, 0.5098], ["N", 0.1667, 0.8333, 0.5098], ["N", 0.0, 0.0, 0.5098], ["N", 0.1667, 0.3333, 0.5098], ["N", 0.3333, 0.6667, 0.5098], ["N", 0.3333, 0.1667, 0.5098], ["N", 0.5, 0.5, 0.5098], ["N", 0.6667, 0.8333, 0.5098], ["N", 0.5, 0.0, 0.5098], ["N", 0.6667, 0.3333, 0.5098], ["N", 0.8333, 0.6667, 0.5098], ["N", 0.8333, 0.1667, 0.5098], ["Ga", 0.0, 0.5, 0.4696], ["Ga", 0.1667, 0.8333, 0.4696], ["Ga", 0.0, 0.0, 0.4696], ["Ga", 0.1667, 0.3333, 0.4696], ["Ga", 0.3333, 0.6667, 0.4696], ["Ga", 0.3333, 0.1667, 0.4696], ["Ga", 0.5, 0.5, 0.4696], ["Ga", 0.6667, 0.8333, 0.4696], ["Ga", 0.5, 0.0, 0.4696], ["Ga", 0.6667, 0.3333, 0.4696], ["Ga", 0.8333, 0.6667, 0.4696], ["Ga", 0.8333, 0.1667, 0.4696], ["N", 0.1667, 0.6667, 0.4565], ["N", 0.3333, 1.0, 0.4565], ["N", 0.1667, 0.1667, 0.4565], ["N", 0.3333, 0.5, 0.4565], ["N", 0.5, 0.8333, 0.4565], ["N", 0.5, 0.3333, 0.4565], ["N", 0.6667, 0.6667, 0.4565], ["N", 0.8333, 1.0, 0.4565], ["N", 0.6667, 0.1667, 0.4565], ["N", 0.8333, 0.5, 0.4565], ["N", 0.0, 0.8333, 0.4565], ["N", 1.0, 0.3333, 0.4565], ["Ga", 0.1667, 0.6667, 0.4163], ["Ga", 0.3333, 1.0, 0.4163], ["Ga", 0.1667, 0.1667, 0.4163], ["Ga", 0.3333, 0.5, 0.4163], ["Ga", 0.5, 0.8333, 0.4163], ["Ga", 0.5, 0.3333, 0.4163], ["Ga", 0.6667, 0.6667, 0.4163], ["Ga", 0.8333, 1.0, 0.4163], ["Ga", 0.6667, 0.1667, 0.4163], ["Ga", 0.8333, 0.5, 0.4163], ["Ga", 0.0, 0.8333, 0.4163], ["Ga", 1.0, 0.3333, 0.4163], ["N", 0.0, 0.5, 0.4031], ["N", 0.1667, 0.8333, 0.4031], ["N", 0.0, 0.0, 0.4031], ["N", 0.1667, 0.3333, 0.4031], ["N", 0.3333, 0.6667, 0.4031], ["N", 0.3333, 0.1667, 0.4031], ["N", 0.5, 0.5, 0.4031], ["N", 0.6667, 0.8333, 0.4031], ["N", 0.5, 0.0, 0.4031], ["N", 0.6667, 0.3333, 0.4031], ["N", 0.8333, 0.6667, 0.4031], ["N", 0.8333, 0.1667, 0.4031], ["Ga", 0.0, 0.5, 0.3629], ["Ga", 0.1667, 0.8333, 0.3629], ["Ga", 0.0, 0.0, 0.3629], ["Ga", 0.1667, 0.3333, 0.3629], ["Ga", 0.3333, 0.6667, 0.3629], ["Ga", 0.3333, 0.1667, 0.3629], ["Ga", 0.5, 0.5, 0.3629], ["Ga", 0.6667, 0.8333, 0.3629], ["Ga", 0.5, 0.0, 0.3629], ["Ga", 0.6667, 0.3333, 0.3629], ["Ga", 0.8333, 0.6667, 0.3629], ["Ga", 0.8333, 0.1667, 0.3629], ["N", 0.1667, 0.6667, 0.3498], ["N", 0.3333, 1.0, 0.3498], ["N", 0.1667, 0.1667, 0.3498], ["N", 0.3333, 0.5, 0.3498], ["N", 0.5, 0.8333, 0.3498], ["N", 0.5, 0.3333, 0.3498], ["N", 0.6667, 0.6667, 0.3498], ["N", 0.8333, 1.0, 0.3498], ["N", 0.6667, 0.1667, 0.3498], ["N", 0.8333, 0.5, 0.3498], ["N", 0.0, 0.8333, 0.3498], ["N", 1.0, 0.3333, 0.3498], ["H", 0.3333, 1.0, 0.3288], ["H", 0.1667, 0.1667, 0.3288], ["H", 0.3333, 0.5, 0.3288], ["H", 0.5, 0.8333, 0.3288], ["H", 0.6667, 0.6667, 0.3288], ["H", 0.6667, 0.1667, 0.3288], ["H", 0.8333, 0.5, 0.3288], ["H", 0.0, 0.8333, 0.3288], ["H", 1.0, 0.3333, 0.3288], ["Ga", 0.0049, 0.5036, 0.0005], ["Ga", 0.1656, 0.8372, 0.9992], ["Ga", 0.9972, 0.9977, 0.0001], ["Ga", 0.1702, 0.3342, 0.9975], ["Ga", 0.3335, 0.6699, 0.0002], ["Ga", 0.3387, 0.1657, 0.9953], ["Ga", 0.497, 0.5026, 0.9987], ["Ga", 0.6656, 0.8332, 0.0091], ["Ga", 0.5111, 0.0039, 0.0008], ["Ga", 0.6702, 0.3379, 0.0082], ["Ga", 0.8308, 0.6631, 0.9969], ["Ga", 0.8388, 0.1803, 0.0], ["N", 0.1691, 0.6731, 0.0136], ["N", 0.3398, 0.0025, 0.012], ["N", 0.1706, 0.165, 0.0113], ["N", 0.3328, 0.5016, 0.0131], ["N", 0.5002, 0.8345, 0.0155], ["N", 0.4995, 0.3345, 0.0124], ["N", 0.6674, 0.666, 0.0133], ["N", 0.8321, 0.0059, 0.0135], ["N", 0.6713, 0.1721, 0.0149], ["N", 0.8372, 0.5037, 0.0143], ["N", 0.995, 0.83, 0.0128], ["N", 0.0075, 0.3377, 0.0138], ["Ga", 0.1672, 0.6682, 0.053], ["Ga", 0.3335, 0.0006, 0.0521], ["Ga", 0.1682, 0.1674, 0.0518], ["Ga", 0.3321, 0.4999, 0.0526], ["Ga", 0.4974, 0.8329, 0.0548], ["Ga", 0.4967, 0.3325, 0.0533], ["Ga", 0.6671, 0.6638, 0.0537], ["Ga", 0.8358, 0.0032, 0.054], ["Ga", 0.6673, 0.1657, 0.0546], ["Ga", 0.8365, 0.5028, 0.0541], ["Ga", 0.9994, 0.8323, 0.0526], ["Ga", 0.0023, 0.3346, 0.053], ["N", 0.0, 0.5, 0.0665], ["N", 0.1667, 0.8333, 0.0665], ["N", 0.0, 0.0, 0.0665], ["N", 0.1667, 0.3333, 0.0665], ["N", 0.3333, 0.6667, 0.0665], ["N", 0.3333, 0.1667, 0.0665], ["N", 0.5, 0.5, 0.0665], ["N", 0.6667, 0.8333, 0.0665], ["N", 0.5, 0.0, 0.0665], ["N", 0.6667, 0.3333, 0.0665], ["N", 0.8333, 0.6667, 0.0665], ["N", 0.8333, 0.1667, 0.0665], ["Ga", 0.0, 0.5, 0.1067], ["Ga", 0.1667, 0.8333, 0.1067], ["Ga", 0.0, 0.0, 0.1067], ["Ga", 0.1667, 0.3333, 0.1067], ["Ga", 0.3333, 0.6667, 0.1067], ["Ga", 0.3333, 0.1667, 0.1067], ["Ga", 0.5, 0.5, 0.1067], ["Ga", 0.6667, 0.8333, 0.1067], ["Ga", 0.5, 0.0, 0.1067], ["Ga", 0.6667, 0.3333, 0.1067], ["Ga", 0.8333, 0.6667, 0.1067], ["Ga", 0.8333, 0.1667, 0.1067], ["N", 0.1667, 0.6667, 0.1198], ["N", 0.3333, 1.0, 0.1198], ["N", 0.1667, 0.1667, 0.1198], ["N", 0.3333, 0.5, 0.1198], ["N", 0.5, 0.8333, 0.1198], ["N", 0.5, 0.3333, 0.1198], ["N", 0.6667, 0.6667, 0.1198], ["N", 0.8333, 1.0, 0.1198], ["N", 0.6667, 0.1667, 0.1198], ["N", 0.8333, 0.5, 0.1198], ["N", 0.0, 0.8333, 0.1198], ["N", 1.0, 0.3333, 0.1198], ["Ga", 0.1667, 0.6667, 0.16], ["Ga", 0.3333, 1.0, 0.16], ["Ga", 0.1667, 0.1667, 0.16], ["Ga", 0.3333, 0.5, 0.16], ["Ga", 0.5, 0.8333, 0.16], ["Ga", 0.5, 0.3333, 0.16], ["Ga", 0.6667, 0.6667, 0.16], ["Ga", 0.8333, 1.0, 0.16], ["Ga", 0.6667, 0.1667, 0.16], ["Ga", 0.8333, 0.5, 0.16], ["Ga", 0.0, 0.8333, 0.16], ["Ga", 1.0, 0.3333, 0.16], ["N", 0.0, 0.5, 0.1732], ["N", 0.1667, 0.8333, 0.1732], ["N", 0.0, 0.0, 0.1732], ["N", 0.1667, 0.3333, 0.1732], ["N", 0.3333, 0.6667, 0.1732], ["N", 0.3333, 0.1667, 0.1732], ["N", 0.5, 0.5, 0.1732], ["N", 0.6667, 0.8333, 0.1732], ["N", 0.5, 0.0, 0.1732], ["N", 0.6667, 0.3333, 0.1732], ["N", 0.8333, 0.6667, 0.1732], ["N", 0.8333, 0.1667, 0.1732], ["Ga", 0.0, 0.5, 0.2134], ["Ga", 0.1667, 0.8333, 0.2134], ["Ga", 0.0, 0.0, 0.2134], ["Ga", 0.1667, 0.3333, 0.2134], ["Ga", 0.3333, 0.6667, 0.2134], ["Ga", 0.3333, 0.1667, 0.2134], ["Ga", 0.5, 0.5, 0.2134], ["Ga", 0.6667, 0.8333, 0.2134], ["Ga", 0.5, 0.0, 0.2134], ["Ga", 0.6667, 0.3333, 0.2134], ["Ga", 0.8333, 0.6667, 0.2134], ["Ga", 0.8333, 0.1667, 0.2134], ["N", 0.1667, 0.6667, 0.2265], ["N", 0.3333, 1.0, 0.2265], ["N", 0.1667, 0.1667, 0.2265], ["N", 0.3333, 0.5, 0.2265], ["N", 0.5, 0.8333, 0.2265], ["N", 0.5, 0.3333, 0.2265], ["N", 0.6667, 0.6667, 0.2265], ["N", 0.8333, 1.0, 0.2265], ["N", 0.6667, 0.1667, 0.2265], ["N", 0.8333, 0.5, 0.2265], ["N", 0.0, 0.8333, 0.2265], ["N", 1.0, 0.3333, 0.2265], ["H", 0.3333, 1.0, 0.2475], ["H", 0.1667, 0.1667, 0.2475], ["H", 0.3333, 0.5, 0.2475], ["H", 0.5, 0.8333, 0.2475], ["H", 0.6667, 0.6667, 0.2475], ["H", 0.6667, 0.1667, 0.2475], ["H", 0.8333, 0.5, 0.2475], ["H", 0.0, 0.8333, 0.2475], ["H", 1.0, 0.3333, 0.2475], ["Mg", 0.5162, 0.8516, 0.628], ["O", 0.5987, 0.8246, 0.9135], ["O", 0.8308, 0.7906, 0.7893], ["La", 0.7458, 0.4436, 0.7142], ["O", 0.5587, 0.5352, 0.908], ["O", 0.6812, 0.8435, 0.6139], ["O", 0.8258, 0.1584, 0.613], ["O", 0.0077, 0.514, 0.9641], ["O", 0.2621, 0.7583, 0.7371], ["O", 0.6865, 0.505, 0.7596], ["La", 0.3784, 0.6907, 0.6992], ["La", 0.0028, 0.3777, 0.6984], ["O", 0.5203, 0.1543, 0.764], ["O", 0.1617, 0.5948, 0.7899], ["La", 0.5242, 0.867, 0.8708], ["O", 0.9926, 0.8645, 0.9093], ["La", 0.041, 0.199, 0.8703], ["La", 0.7312, 0.2566, 0.6433], ["O", 0.1739, 0.1194, 0.6617], ["O", 0.012, 0.4881, 0.6148], ["O", 0.5003, 0.0061, 0.6146], ["O", 0.3405, 0.6942, 0.6136], ["La", 0.0115, 0.3908, 0.8136], ["O", 0.4997, 0.5904, 0.7927], ["La", 0.3339, 0.0414, 0.641], ["La", 0.5852, 0.1493, 0.8144], ["O", 0.548, 0.8117, 0.6654], ["O", 0.9556, 0.9812, 0.9638], ["O", 0.5901, 0.9417, 0.7893], ["La", 0.0016, 0.6723, 0.9322], ["O", 0.2034, 0.0773, 0.7267], ["O", 0.4081, 0.9582, 0.8971], ["La", 0.4264, 0.4152, 0.8698], ["O", 0.2451, 0.2603, 0.7833], ["O", 0.4848, 0.6473, 0.7348], ["La", 0.3084, 0.2966, 0.6931], ["O", 0.4184, 0.5122, 0.6721], ["O", 0.8529, 0.9792, 0.7296], ["La", 0.788, 0.9564, 0.8159], ["O", 0.8408, 0.6695, 0.6174], ["La", 0.3909, 0.5797, 0.9291], ["O", 0.2483, 0.1575, 0.871], ["La", 0.4045, 0.7237, 0.773], ["O", 0.2179, 0.3771, 0.8995], ["La", 0.3678, 0.8967, 0.9403], ["Mg", 0.3456, 0.4244, 0.8079], ["La", 0.0248, 0.365, 0.9333], ["O", 0.7961, 0.3994, 0.8176], ["O", 0.9401, 0.1221, 0.9142], ["La", 0.0345, 0.9131, 0.6962], ["O", 0.7585, 0.2217, 0.7106], ["O", 0.5165, 0.1136, 0.6708], ["La", 0.6021, 0.3996, 0.9364], ["O", 0.8144, 0.4858, 0.9103], ["O", 0.3612, 0.7052, 0.964], ["La", 0.9638, 0.0765, 0.6343], ["O", 0.5644, 0.0053, 0.9653], ["O", 0.8532, 0.8848, 0.6671], ["O", 0.1509, 0.2743, 0.6109], ["O", 0.1705, 0.561, 0.6707], ["La", 0.2328, 0.1143, 0.8245], ["La", 0.7615, 0.7349, 0.8903], ["La", 0.7228, 0.7329, 0.7479], ["O", 0.712, 0.8349, 0.8553], ["Mg", 0.1935, 0.5272, 0.8783], ["O", 0.1719, 0.6088, 0.9136], ["O", 0.8945, 0.7059, 0.7217], ["O", 0.4952, 0.2992, 0.7145], ["O", 0.3948, 0.6321, 0.8721], ["La", 0.0537, 0.6696, 0.7569], ["O", 0.3628, 0.1664, 0.9577], ["La", 0.7279, 0.995, 0.6906], ["O", 0.5389, 0.2809, 0.8892], ["La", 0.0598, 0.1501, 0.754], ["O", 0.0129, 0.0659, 0.8311], ["O", 0.216, 0.883, 0.6769], ["La", 0.7654, 0.3787, 0.8693], ["O", 0.9039, 0.1888, 0.7834], ["La", 0.0417, 0.655, 0.6445], ["O", 0.7999, 0.6133, 0.9612], ["O", 0.7125, 0.1036, 0.8443], ["La", 0.7002, 0.5609, 0.811], ["La", 0.4595, 0.3248, 0.7613], ["O", 0.5475, 0.9357, 0.7229], ["O", 0.6136, 0.3098, 0.6135], ["La", 0.1302, 0.0725, 0.9329], ["La", 0.709, 0.1162, 0.7539], ["O", 0.1761, 0.3356, 0.9602], ["O", 0.1611, 0.8623, 0.962], ["O", 0.47, 0.3375, 0.8183], ["O", 0.4957, 0.5014, 0.962], ["Mg", 0.3915, 0.0979, 0.8773], ["O", 0.914, 0.1903, 0.6664], ["O", 0.3896, 0.0368, 0.8385], ["O", 0.2149, 0.3733, 0.8373], ["O", 0.1609, 0.8601, 0.6142], ["La", 0.2679, 0.4855, 0.6347], ["La", 0.7609, 0.9877, 0.944], ["O", 0.7074, 0.5549, 0.8576], ["O", 0.1539, 0.3212, 0.7211], ["O", 0.9992, 0.3994, 0.8636], ["O", 0.8549, 0.4725, 0.6708], ["La", 0.661, 0.669, 0.6448], ["La", 0.4084, 0.0353, 0.7142], ["O", 0.8457, 0.2041, 0.9633], ["O", 0.486, 0.5223, 0.6143], ["O", 0.9447, 0.4684, 0.7367]]}, "definitions": "The barrier for holes is the channel's valence edge less the insulator's, and that for electrons is the insulator's conduction edge less the channel's. By our own rule, the glass's valence edge passes over one filled level for every 20 anions, which in oxides usually puts it 0.2 to 0.7 eV under the highest, and with nitrogen can put it further. Its conduction edge passes over up to as many empty levels that are spread over fewer than ten atoms.", "run_times": ["r²SCAN and HSE06 on the channel's crystal (4 atoms): 11 s on 16 vCPUs (Intel Xeon).", "melt, quench and vibrations of the glass with PET-MAD, 6 runs (93 atoms): 1,306 to 1,490 s each on 4 vCPUs (AMD EPYC, Intel Xeon).", "r²SCAN relaxation of the glass in the DFT code, 6 runs (93 atoms): 139 to 777 s each on 16 vCPUs (AMD EPYC).", "levels of the glass in the DFT code, once with HSE06 and twice with dielectric-dependent PBE0, 6 runs (93 atoms): 249 to 1,548 s each on 16 vCPUs (AMD EPYC, Intel Xeon).", "melt and quench of the insulator on the channel with PET-MAD, 10 runs (275 atoms): 1,322 to 2,074 s each on 16 vCPUs (AMD EPYC).", "r²SCAN relaxation of the stack in the DFT code, 10 runs (365 atoms): 658 to 1,052 s each on 16 vCPUs (AMD EPYC, Intel Xeon)."]}